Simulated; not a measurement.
{"formula": "HfZr5", "space_group": "P6/mmm", "property": "pair of antisites", "of": {"defect": "Hf and Zr on each other's sites", "charge": 0}, "method": {"name": "r²SCAN supercell, relaxed in a fixed cell", "program": "dft", "known_error": "It wasn't checked against measurement; in our tests larger cells changed it by up to 0.52 eV, and may change it by more where the two atoms aren't neighbours or leave their sites."}, "notes": ["Two nearby atoms of unlike elements, from among Hf and Zr, were exchanged in a supercell of 48 atoms that repeats every 10.1 Å, and all atoms were relaxed in the fixed cell.", "An element's sites are numbered in the order in which the structure lists them.", "The values leave out spin–orbit coupling."], "values": {"energy_to_exchange_two_nearby_atoms_eV": 0.01}, "structure": {"cell": {"a": 5.026, "c": 6.282}, "sites": [["Hf", "1a", 0, 0, 0], ["Zr", "1b", 0, 0, 0.5], ["Zr", "4h", "1/3", "2/3", 0.2486]], "relaxed_in": "r²SCAN", "starting_structure": "a calculated one from the Alexandria database"}, "ground_state": {"method": "r²SCAN", "program": "dft", "energy_above_hull_meV_per_atom": 1, "magnetic_order": "none"}, "notes_on_the_results": {"notes": ["The cheapest pair is Hf–Zr1 (3.14 Å), whose exchange takes 0.01 eV.", "The mean distance to the atoms that were nearest to each site goes from 3.27 to 3.28 Å with Zr on Hf's site (13 Zr and 1 Hf, which end at 3.14 to 3.30 Å) and from 3.28 to 3.28 Å with Hf on Zr1's site (13 Zr and 1 Hf, which end at 3.12 to 3.31 Å).", "A learned potential (PET-OMat) gave DFT its first guesses, and found no other low minimum by pushing the atoms around this pair, leaving aside any in which it goes back. Also relaxed: Hf–Zr2 (3.30 Å), 0.18 eV higher. That comparison is only on the relaxation's coarser k-points."]}, "run_times": {"this_property": ["The learned potential PET-OMat, relaxations of a supercell with an antisite pair (48 atoms, 2 defect positions): 25 s on 16 vCPUs (Intel Xeon).", "r²SCAN relaxation in a fixed cell, 3 runs (48 atoms, 3×3×3 k-mesh): from 34 s to 60 s (both of those: 4 steps) on 16 vCPUs, summing to 2.4 min.", "r²SCAN single point, 5 runs (48 atoms): from 53 s to 3.0 min (both of those: 3×3×3 k-mesh, spin-polarised) on 16 vCPUs, summing to 9.4 min.", "r²SCAN single point, 2 runs (6 atoms): 13 s (6×6×6 k-mesh) and 27 s (1,440 k-points) on 4 vCPUs (Intel Xeon).", "Together these used 3.3 vCPU-hours.", "Its runs, timed or not, include those on the perfect crystal."]}}